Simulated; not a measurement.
{"formula": "Sr2NiSbO6", "space_group": "C2/m", "property": "orbital make-up of the electronic states", "method": {"name": "r²SCAN+U (U = 2.4 eV on Ni), with Löwdin's projections of the states", "program": "our DFT code", "known_error": "In our tests on eleven compounds of Cr to Ni, VASP's U, which acts on other orbitals than our DFT code's, gave the d states 1 to 9 points more of the valence edge, in one made the lowest empty state another band's, and moved the d states' centre up by up to 0.4 eV and the anion's p down by up to 0.6 in the five where those were compared, while another choice of orbitals often changes a share by 10 to 60% of itself."}, "notes": ["Our DFT code projects the states on free atoms' orbitals, made orthogonal by Löwdin's method, and our own script averages over energy, so counts and shares are approximate.", "A shell's centre is the mean energy of the middle 80% of its filled states, over all its element's atoms, and its marks are the means around their 10% and 90% points. Its count includes its share of the bonds, so a formally empty shell has one too.", "What a shell has below the lowest energy that is counted, as in the 2s bands of N, O and F, is left out, so its count can be short.", "Energies are from the Fermi level, and states are counted down to −12 eV, or −17 for Sb 5s. A shell may have gaps between its marks, so its centre is a mean and needn't be a level. Weight in a distant band can pull a mark far out, and the centre too.", "The U lowers the filled states of the shell that it acts on and raises the empty ones, so these figures depend on its size.", "Densities of states are of both spins, and are converged to about 5%, except beside narrow peaks and in dips. Those at the Fermi level are averaged over about 0.1 eV, so beside a steep edge they take in its tail.", "The rest of the states lies in shells that aren't named, such as most elements' outer s, or in no orbital, as between the atoms. Most metals' empty p shells aren't projected on, so their neighbours' counts and shares take in part of that weight.", "The empty d shell of Sr is projected on for the shares, and not for the counts.", "The d shell of Sr is wide enough to take in part of the neighbours' states, so its weight at the Fermi level can be too high.", "These states are calculated without spin–orbit coupling, which would split Sb 5p.", "The remaining notes are on the crystal's structure and ground state.", "r²SCAN+U can choose the wrong magnetic order, or give one to a crystal that really has none.", "With a U, an order of the d orbitals can distort a crystal far more than it really does."], "caution": "The crystal's structure or ground state is in some doubt; see the notes after the results.", "structure": {"cell": {"a": 9.695, "b": 5.475, "c": 5.525, "beta": 123.66}, "sites": [["Sr", "4i", 0.2525, 0, 0.7598], ["Ni", "2a", 0, 0, 0], ["Sb", "2d", 0, 0.5, 0.5], ["O", "4i", 0.2602, 0, 0.3102], ["O", "8j", 0.0299, 0.2466, 0.7842]], "relaxed_in": "r²SCAN+U (U = 2.4 eV on Ni)", "starting_structure": "a calculated one from the Open Quantum Materials Database"}, "values": {"filled_shells": {"Ni 3d": {"electrons_per_atom": 8.0, "centre_eV": -3.51, "lower_mark_eV": -5.3, "upper_mark_eV": -1.1}, "Sb 5s": {"electrons_per_atom": 0.6, "centre_eV": -8.29, "lower_mark_eV": -8.7, "upper_mark_eV": -5.9}, "Sb 5p": {"electrons_per_atom": 1.0, "centre_eV": -4.83, "lower_mark_eV": -6.0, "upper_mark_eV": -2.1}, "O 2p": {"electrons_per_atom": 5.2, "centre_eV": -2.27, "lower_mark_eV": -5.5, "upper_mark_eV": -0.6}}, "states_at_the_fermi_level_per_eV_per_atom": 0.021, "mean_states_per_eV_per_atom_in_ranges_from_the_fermi_level": {"−1.5 to 0 eV": 0.92, "−0.3 to 0 eV": 0.091, "0 to 0.3 eV": 0.11, "0 to 1.5 eV": 0.067}, "shares_at_the_fermi_level_percent": {"O 2p": 70, "Ni 3d": 23, "Sb 5s": 1, "Sr 4d": 1, "Sb 5p": 1, "the rest": 4}, "states_at_the_fermi_level_per_eV_per_atom_of_its_element": {"Sr 4d": 0.001, "Ni 3d": 0.05, "Sb 5s": 0.003, "Sb 5p": 0.001, "O 2p": 0.025}}, "ground_state": {"method": "r²SCAN+U", "program": "our DFT code", "energy_above_hull_meV_per_atom": 41, "magnetic_order": "ferromagnetic"}, "notes_on_the_results": {"notes": ["Within 1.5 eV of the Fermi level the density of states, per eV and atom and averaged over about 0.1 eV, is highest (1.62) at −0.70 eV. It stays above half of that from −2.38 to −0.48 eV, which reaches beyond those 1.5 eV. Unaveraged, it is under 0.002, as in a gap or a very light band, from about +1.12 to +1.67 eV.", "The remaining notes are on the crystal's structure and ground state.", "The crystal's relaxation began in space group Fm-3m with 10 atoms in the primitive cell, and didn't keep that symmetry.", "The electrons with a U may settle in several states, and this is the lowest that a search found in this cell.", "The crystal comes out as a metal with its U, which suits insulators: a U favours moments, and an order of charges or orbitals that would open a gap can be missed."]}, "run_times": {"this_property": ["Our DFT code, r²SCAN+U single point with density of states, 2 runs (10 atoms, 648 k-points, 3,584-point k-mesh for the density of states, spin-polarised): 1.9 min each on 16 vCPUs (AMD EPYC).", "Of these, the runs added for the analysis of the shells (methods run: r²SCAN+U) used 31 vCPU-minutes.", "Of these, the runs added for the analysis of the Fermi level (methods run: r²SCAN+U) used 31 vCPU-minutes.", "A calculation may also rest on runs that weren't added for it."]}}